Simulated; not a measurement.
{"formula": "Mg3Ni2Sn3", "space_group": "Cmcm", "property": "plasma frequency and Fermi velocity", "method": {"name": "r²SCAN", "program": "The DFT code and BoltzTraP2 26.3.1", "known_error": "In our tests on 28 metals, its plasma frequencies missed the measured ones by 13% in the median and were mostly too high, most of all in the magnets Fe and FeSn, at 1.7 and 2.6 times the measured."}, "notes": ["BoltzTraP2 interpolated the bands from 836 irreducible k-points. The sums over the Fermi surface are at 300 K, without spin–orbit coupling. The plasma frequency is Drude's, unscreened. All electrons are taken to have one mean free path λ, which isn't calculated. Correlations that make electrons heavier are left out.", "The remaining notes are on the crystal's structure and ground state.", "r²SCAN puts grey tin, the reference for Sn, about 0.1 eV per atom too far below white tin, the metal (against the real difference in Mehl et al., arXiv:2010.07168). So a metal's formation energy can be about 0.1 eV too high for each Sn atom, as our fit to measured intermetallics also finds, with a wide scatter. That changes its energy above the hull only where elemental Sn is a competing phase."], "values": {"plasma_frequency_eV": 4.79, "rms_fermi_velocity_1e5_m_per_s": 6.4, "resistivity_times_mean_free_path_1e-16_ohm_m2": 14.6, "lowest_plasma_frequency_eV": 4.03, "highest_plasma_frequency_eV": 5.23, "resistivity_times_mean_free_path_along_best_axis_1e-16_ohm_m2": 12.7, "resistivity_times_mean_free_path_along_worst_axis_1e-16_ohm_m2": 19.5}, "structure": {"cell": {"a": 4.258, "b": 9.988, "c": 14.728}, "sites": [["Mg", "4c", 0, 0.1583, 0.25], ["Mg", "8f", 0, 0.4408, 0.1206], ["Ni", "8f", 0, 0.2807, 0.6119], ["Sn", "4c", 0, 0.8664, 0.25], ["Sn", "8f", 0, 0.1393, 0.0376]], "relaxed_in": "r²SCAN", "starting_structure": "a calculated one from the Alexandria database"}, "ground_state": {"method": "r²SCAN", "program": "dft", "energy_above_hull_meV_per_atom": 81, "magnetic_order": "none"}, "notes_on_the_results": {"notes": ["The plasma frequency is 5.23 eV along c, 5.03 along a and 4.03 along b, with a root mean square of 4.79. On their own k-mesh, these sums have 0.42 states per eV and atom at the Fermi level.", "The resistivity times λ is 12.7 × 10⁻¹⁶ Ω m² along c, 13.4 along a and 19.5 along b, with a harmonic mean of 14.6."]}, "run_times": {"this_property": ["r²SCAN single point with band energies, 7 runs (16 atoms, 160 k-points): from 12 s (bands at 60 k-points) to 56 s (bands at 363 k-points) on 16 vCPUs, summing to 4.4 min.", "BoltzTraP2, band interpolation and Boltzmann transport, 4 runs (16 atoms, 9 bands): from 5 s (60 irreducible k-points) to 9 s (836 irreducible k-points) on 4 vCPUs (Intel Xeon), summing to 26 s.", "Together these used 72 vCPU-minutes."]}}